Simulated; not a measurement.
{"formula": "ThPt2", "space_group": "I4/mmm", "property": "Bader charges", "method": {"name": "r²SCAN, with Bader's analysis of the density", "program": "our DFT code", "known_error": "In our tests on over 100 crystals, our DFT code's and VASP's mean charges of an element differed by 0.01 e in the median, and by about 0.3 e at most, in perchlorates, where our DFT code's match a calculation with all the electrons."}, "notes": ["Sites are numbered by element in the order of the structure's list, and are given only where an element's atoms differ by 0.05 e or more.", "A Bader charge is not an oxidation state: in a salt it's usually smaller, and in an alloy it also counts how the atoms share the space.", "Our own script averages the atoms' charges, and gives any maximum of the density on a bond between two like atoms of a non-metal or metalloid to those atoms.", "Electrons between the atoms, as in an electride, count as an atom's unless the density has a maximum there.", "The values leave out spin–orbit coupling."], "caution": "The crystal's structure or ground state is in some doubt; see the notes after the results.", "structure": {"cell": {"a": 4.176, "c": 14.489}, "sites": [["Th", "4e", 0, 0, 0.156], ["Pt", "4c", 0, 0.5, 0], ["Pt", "4e", 0, 0, 0.364]], "relaxed_in": "r²SCAN", "starting_structure": "a calculated one from the Materials Project"}, "values": {"mean_charges_e": {"Th": 1.96, "Pt": -0.98}, "charges_of_unlike_sites_e": {"Pt1": -0.64, "Pt2": -1.32}, "mean_basin_volumes_Å3": {"Th": 20.2, "Pt": 21.5}}, "ground_state": {"method": "r²SCAN", "program": "our DFT code", "energy_above_hull_meV_per_atom": 0, "magnetic_order": "none"}, "notes_on_the_results": {"notes": ["The remaining notes are on the crystal's structure and ground state.", "Learned potentials relaxed some other structures of this formula and put them higher, and DFT didn't calculate them, so one may still be lower."]}, "run_times": {"this_property": ["Our DFT code, r²SCAN single point with Bader charges (6 atoms, 800 k-points): 16 s on 4 vCPUs (AMD EPYC)."]}}